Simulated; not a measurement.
{"formula": "BaAu2GeSe3S", "space_group": "P1", "property": "band gap under pressure", "method": {"name": "r²SCAN+rVV10, from cells of slightly less and more volume with the shape and atoms relaxed, at 0 K", "program": "dft", "known_error": "In our tests of r²SCAN on nine mostly stiff crystals without moments, the gap's dE/d ln V was on average 1.0 eV from the measured one and its dE/dP 7 meV per GPa, though a soft crystal's error per GPa can be many times that."}, "notes": ["The slopes leave out spin–orbit coupling, which can change them."], "caution": "The crystal's structure or ground state is in some doubt; see the notes after the results.", "structure": {"cell": {"a": 6.605, "b": 6.539, "c": 6.601, "alpha": 77.55, "beta": 59.74, "gamma": 60.65}, "sites": [["Ba", "1a", 0, 0, 0], ["Au", "1a", 0.4775, 0.3375, 0.6877], ["Au", "1a", 0.5014, 0.6854, 0.3264], ["Ge", "1a", -0.0007, 0.5015, 0.5115], ["Se", "1a", 0.3769, 0.4917, 0.1614], ["Se", "1a", 0.6251, 0.849, 0.5204], ["Se", "1a", 0.9589, 0.1625, 0.5011], ["S", "1a", 0.0226, 0.508, 0.8376]], "relaxed_in": "r²SCAN+rVV10", "starting_structure": "a calculated one from the Open Quantum Materials Database"}, "values": {"gap_slope_with_pressure_meV_per_GPa": -161, "gap_slope_with_log_volume_eV": 5.27, "least_direct_gap_slope_with_log_volume_eV": 5.27, "hydrostatic_bulk_modulus_GPa": 32.8}, "ground_state": {"method": "r²SCAN+rVV10", "program": "dft", "energy_above_hull_meV_per_atom": 25, "band_gap_eV": 0.8, "band_gap_with_spin_orbit_eV": 0.77, "magnetic_order": "none"}, "notes_on_the_results": {"notes": ["With 2% less and more volume (steps of 0.02 in ln V), and the shape and atoms relaxed, the pressure changes by +0.69 and −0.62 GPa, which is a bulk modulus of 32.8 GPa. Each 1% of volume changes a by 0.06%, b by 0.41% and c by 0.34%, and the angles too.", "The r²SCAN+rVV10 gap changes by −107 meV when squeezed and by +104 meV when stretched, so dE/d ln V is 5.27 eV and dE/dP is −160.9 meV per GPa.", "The gap stays direct, so the least direct gap has nearly the same slope.", "The remaining notes are on the crystal's structure and ground state.", "At its size, the gap in r²SCAN+rVV10 is typically 20 to 40% too narrow, by our tests, and can be under half the real one."]}, "run_times": {"this_property": ["r²SCAN+rVV10 relaxation in a fixed cell, 11 runs (8 atoms, 6×6×6 k-mesh): from 32 s (3 steps) to 58 s (5 steps) on 16 vCPUs (AMD EPYC), summing to 8.0 min.", "r²SCAN+rVV10 single point with band energies, 3 runs (8 atoms, 5×5×5 k-mesh, bands at 106 k-points): 18 to 21 s each on 16 vCPUs (AMD EPYC), summing to 59 s.", "Together these used 2.4 vCPU-hours."]}}